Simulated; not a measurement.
{"formula": "LaBr2", "space_group": "P6_3/mmc", "property": "Bader charges", "method": {"name": "r²SCAN+rVV10, with Bader's analysis of the density", "program": "our DFT code", "known_error": "In our tests on over 100 crystals, our DFT code's and VASP's mean charges of an element differed by 0.01 e in the median, and by about 0.3 e at most, in perchlorates, where our DFT code's match a calculation with all the electrons."}, "notes": ["A Bader charge is not an oxidation state: in a salt it's usually smaller, and in an alloy it also counts how the atoms share the space.", "Our own script averages the atoms' charges, and gives any maximum of the density on a bond between two like atoms of a non-metal or metalloid to those atoms.", "The remaining notes are on the crystal's structure and ground state.", "r²SCAN+rVV10 can choose the wrong magnetic order, or give one to a crystal that really has none."], "caution": "The crystal's structure or ground state is in some doubt; see the notes after the results.", "values": {"mean_charges_e": {"La": 1.43, "Br": -0.71}, "mean_basin_volumes_Å3": {"La": 26.6, "Br": 36.9}}, "structure": {"cell": {"a": 4.094, "c": 13.86}, "sites": [["La", "2b", 0, 0, 0.25], ["Br", "4f", "1/3", "2/3", 0.1109]], "relaxed_in": "r²SCAN+rVV10", "starting_structure": "a measured one from the Crystallography Open Database"}, "ground_state": {"method": "r²SCAN+rVV10", "program": "our DFT code", "energy_above_hull_meV_per_atom": 19, "magnetic_order": "antiferromagnetic", "kind_of_order_is_decided_in_this_method": false}, "notes_on_the_results": {"notes": ["The remaining notes are on the crystal's structure and ground state.", "The magnetic order is undecided, since the lowest states are too close to rank with confidence.", "The gap depends on the order: in r²SCAN+rVV10 and on the same k-points, another state, with a net moment of 1.0 μB per formula unit, has a gap that is 0.08 eV narrower.", "At its size, the gap in r²SCAN+rVV10 is typically 20 to 40% too narrow, by our tests, and can be under half the real one."]}, "run_times": {"this_property": ["Our DFT code, r²SCAN+rVV10 single point with Bader charges (6 atoms, 243 k-points, spin-polarised): 40 s on 4 vCPUs (AMD EPYC)."]}}